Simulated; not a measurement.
{"formula": "SrMnNiP2", "space_group": "I-4m2", "property": "magnetocrystalline anisotropy and orbital moments", "method": {"name": "r²SCAN with spin–orbit coupling, in the projected form, by second variation, summed by tetrahedra", "program": "dft", "known_error": "On 20 ferromagnetic metals in our tests, given their measured structures and orders, it had the measured easy direction for 16 and the anisotropy constant within a factor of two for 10, but another order can reverse its sign. r²SCAN has no unique form for spins that can tilt. On 60 random magnets with small cells, in the DFT code but with smearing, older PAW data and coarser k-meshes, the spin–orbit part in its multicollinear form, which we trust less, differed from the projected form's by a median of 21%, and had the other sign for 6. In the projected form, second variation came within 10% of self-consistent runs for 56 of the 58 of those that had both."}, "notes": ["The anisotropy field is 2K/M, the magnetic hardness is √(K/μ₀M²), and the bound on the energy product is for a coercivity as large as that field.", "The anisotropy is for 0 K, and includes the dipolar energy. We haven't tested the orbital moments against measurements.", "The remaining notes are on the crystal's structure and ground state.", "r²SCAN can give a metal moments that are too large, or that the real one lacks, and can choose the wrong order."], "structure": {"cell": {"a": 3.894, "c": 11.815}, "sites": [["Sr", "2a", 0, 0, 0], ["Mn", "2c", 0, 0.5, 0.25], ["Ni", "2d", 0, 0.5, 0.75], ["P", "4e", 0, 0, 0.3542]], "relaxed_in": "r²SCAN", "starting_structure": "a calculated one from the Open Quantum Materials Database"}, "values": {"anisotropy_constant_MJ_per_m3": 0.35, "anisotropy_energy_meV_per_magnetic_atom": 0.2, "easy_axis": "c", "direction_is_clear_of_the_k_point_error": true, "anisotropy_field_T": 2.3, "magnetic_hardness_parameter": 1.71, "bound_on_the_energy_product_kJ_per_m3": 30, "spin_magnetisation_T": 0.39, "orbital_moments_μB": {"spins along c": {"Sr": -0.003, "Mn": -0.007, "Ni": 0.032, "P": -0.004}, "spins along a": {"Sr": -0.001, "Mn": 0.009, "Ni": 0.027, "P": -0.001}}}, "ground_state": {"method": "r²SCAN", "program": "dft", "energy_above_hull_meV_per_atom": 38, "magnetic_order": "ferromagnetic"}, "notes_on_the_results": {"notes": ["Spin–orbit coupling is added to the collinear state by second variation. In r²SCAN the spin moments within atomic spheres are Mn 3.17, Ni −0.26, P −0.09 μB.", "The easy axis is c. Spins at right angles to it, along a, cost 0.198 meV per magnetic atom more, so K = 0.354 MJ/m³, to within about 0.010 from the k-points and how they are summed.", "In meV per magnetic atom, the energy along a less that along c is made of +0.196 from spin–orbit coupling in second variation with smearing, +0.011 from removing the smearing and −0.009 from the dipolar fields between the atoms (without a sample's shape). Half the change in each element's spin–orbit energy is Sr −0.002, Mn +0.056, Ni +0.161, P −0.024. That splits what two elements cause together equally between them, and would add up to the first part if second order were exact.", "Orbital moments are means over a site's atoms, projected on orthogonalised (Löwdin) atomic orbitals, in second variation, and positive where parallel to the atom's spin.", "The dipolar part is summed over the spin density of the run without spin–orbit coupling. It leaves out each atom's field on itself, taking an atom to be all the points that lie nearest to it. With touching spheres as the atoms, it would be −0.003 meV per magnetic atom, in place of −0.009.", "In its projected form, r²SCAN sees the spin density only along the direction that is being tested, so a tilt of the spins away from that direction has no exchange field.", "The finest k-mesh has 4,096 points. The directions' energies are summed on it by tetrahedra, which have no smearing but converge more slowly with the k-mesh. The density, the spin and orbital moments and the elements' shares have a Gaussian smearing of 0.1 eV. The PAW data and the cutoff, of 528 eV, are the defaults of the DFT code."]}, "run_times": {"this_property": ["r²SCAN single point (5 atoms, 512 k-points, spin-polarised): 22 s on 4 vCPUs (Intel Xeon).", "NumPy and SciPy, dipolar sum over the spin density: 3 s on 4 vCPUs (Intel Xeon).", "r²SCAN single point with force-theorem magnetic anisotropy, continued from the converged state, 2 runs (5 atoms, 512 k-points, spin-polarised): 44 s and 2.1 min (4,096-point k-mesh for the non-self-consistent bands) on 4 vCPUs (Intel Xeon).", "Together these used 13 vCPU-minutes."]}}